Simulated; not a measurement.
{"formula": "CoTa2O6", "space_group": "P4_2/mnm", "property": "the electronic and static permittivities, Born charges and optical vibrations at Γ", "method": {"name": "the dielectric response, starting from the crystal as relaxed in revPBE+D3", "program": "our DFT code", "run_in": "revPBE+D3", "as_run": ["Our DFT code calculated the response to a field and the vibrations at Γ by perturbation theory in revPBE+D3, for the relaxed crystal, in its magnetic order and averaged over that order's domains."], "by_quantity": ["birefringence: revPBE+D3, of the electrons alone, at long wavelengths; in size", "refractive index: revPBE+D3, of the electrons alone, at long wavelengths"], "in_general": "Perturbation theory gives the electronic permittivity and, except in most magnets, the Born charges. Where it can't take the ground state's functional, another stands in. Harmonic vibrations give the ions' part. Against measurements, r²SCAN's electronic permittivity was typically 5% off (HSE06's 2%), at worst 31% high or 66% low, and the top frequency 3%. Across 120 crystals, r²SCAN's static permittivity was typically 4% off below 20, and 21% above. Our DFT code gives the electrons' response and force constants. A repeat uses VASP. Our own scripts take slopes where runs give only forces or Berry phases, impose symmetry and sum rules, find the modes, and apply Gonze and Lee's formulas.", "caveats": ["In our tests r²SCAN's ε∞ was 7% above measurement in GaAs, but 29% in Cu₂O, whose band edge has d states."]}, "notes": ["Our DFT code calculated the response to a field and the vibrations at Γ by perturbation theory in revPBE+D3, for the relaxed crystal, in its magnetic order and averaged over that order's domains."], "caution": "Some of these results are doubtful; see the notes after them.", "structure": {"cell": {"a": 4.783, "c": 9.157}, "sites": [["Co", "2a", 0, 0, 0], ["Ta", "4e", 0, 0, 0.3307], ["O", "4f", 0.3104, 0.3104, 0], ["O", "8j", 0.2943, 0.2943, 0.3236]], "relaxed_in": "revPBE+D3", "starting_structure": "a measured one from the Crystallography Open Database"}, "values": {"electronic_permittivity": 6.55, "static_permittivity": 36.7, "refractive_index": 2.56, "birefringence": 0.077, "lowest_optical_vibration_at_Γ_in_cm⁻¹": 34, "highest_vibration_at_Γ_without_the_longitudinal_shift_in_cm⁻¹": 854, "highest_vibration_at_Γ_with_the_longitudinal_shift_in_cm⁻¹": 854}, "notes_on_the_results": {"notes": ["Electronic permittivity ε∞, with the ions held: 6.42 in the plane of a and b and 6.82 along c, with a mean of 6.55. Well below the gap and above the vibrations, the mean gives a refractive index of 2.560, and the birefringence is 0.077, with the higher index for a field along c. In revPBE+D3, whose gaps are usually too narrow, the least direct gap is only 0.71 eV, so the index and the figures that follow from it may be too large. In our tests r²SCAN's ε∞ was 7% above measurement in GaAs, but 29% in Cu₂O, whose band edge has d states.", "Born charges in e, as means over directions: Co +2.33 (principal values +1.87, +2.00 and +3.12), Ta +7.60 (principal values +6.39, +8.18 and +8.23), O1 −2.82 (principal values −4.00, −3.23 and −1.22), O2 −2.97 (principal values −5.38, −2.25 and −1.28).", "Static permittivity, with the ions free and the cell held: 36.4 in the plane of a and b and 37.2 along c, with a mean of 36.7. Of the 30.1 that the ions add to the mean, 14.9 comes from the vibration at 206 cm⁻¹ (kinetic energy 67% O and 29% Ta) and 9.76 from that at 258 cm⁻¹ (81% O and 14% Ta). The lowest vibration that adds 0.1 or more is at 119 cm⁻¹ (64% Co and 31% Ta), and adds 0.54. The polar vibrations' mean frequency, weighted by what each adds and taken over inverse squares, is 228 cm⁻¹.", "Optical vibrations at Γ, without the longitudinal shift, run from 34 to 854 cm⁻¹, and number 51. The lowest one's kinetic energy is 99% Ta, and the highest one's 99% O. With the field that a long polar wave brings, the polar vibrations reach 840 cm⁻¹ at most, so the highest frequency is still the 854 of one that isn't polar."], "on_the_method": {"caveats": ["In revPBE+D3, whose gaps are usually too narrow, the least direct gap is only 0.71 eV, so the index and the figures that follow from it may be too large.", "D3's coefficients change steeply with this crystal's size, which may have given it a false cell, energy, modulus or magnetic order."]}}, "run_times": {"this_calculation": ["Our DFT code, revPBE+D3 DFPT Γ-point phonons, permittivity and Born charges with their ground state (36 atoms, 90 k-points, 360-point k-mesh for the field's response in a reduced basis, spin-polarised): 2.1 h on 32 vCPUs (Intel Xeon)."]}}